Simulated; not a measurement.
{"series": "CHCHCHCHCHO*, on the clean faces of conductors", "what_changes": "the face", "about": "These values are gathered from the members' own records, and the series may have further members that aren't given here. A pair of members is compared in the methods that have both. The methods disagree on it if two put it in opposite orders, each by more than any stated margin, and it's otherwise too close to tell if one is within that margin. Signs are counted likewise. A percentage is null where the mean size is within the margin. Agreement between methods doesn't show that they're right.", "quantities": [{"quantity": "the energy of 5 CH4(g) + H2O(g) → CHCHCHCHCHO* + 8.5 H2(g), in eV", "methods_and_checks": ["Plane-wave PAW DFT. rev-vdW-DF2 made the structures and vibrations, from starts that learned potentials proposed, and r²SCAN+rVV10, optB88-vdW and RPBE are single points on those structures. optB88-vdW is close kin to rev-vdW-DF2, so their agreement shows little, and RPBE has no dispersion, so it binds large fragments too weakly. A star marks what is adsorbed. Each fragment is alone in its cell on a clean face, where a film that grows is crowded and rough. Energies are electronic, with no zero-point energy unless they say so. Against 9 binding energies of H, O and small molecules on Ru, Rh and Ir, derived from measurements, the mean absolute error was 0.33 eV (29% of the mean size) in rev-vdW-DF2, 0.49 (43%) in r²SCAN+rVV10, 0.33 (29%) in optB88-vdW and 0.29 (25%) in RPBE. In rev-vdW-DF2, all of them were too strong. RPBE's error is mostly that of NH₃ and two alkanes, which it binds too weakly or not at all. In rev-vdW-DF2, 7 differences between them of over 0.2 eV (0.61 on average) were 25% off, and 100% had the right sign. So rev-vdW-DF2 missed our pass mark (0.2 eV and 25%, with differences under 50% off and 85% right in sign). Trends between faces are barely tested. No measured case had a halogen, a precursor or a large ligand, or was on Mo or a compound."], "members": [{"member": "Co(0001)", "rev-vdW-DF2": 4.81, "r²SCAN+rVV10": 5.4, "optB88-vdW": 4.95, "RPBE": 7.35}, {"member": "Cu(111)", "rev-vdW-DF2": 6.66, "r²SCAN+rVV10": 6.91, "optB88-vdW": 6.6, "RPBE": 8.75}, {"member": "Ir(111)", "note": "In DFT 1 of its 5 starts didn't stay whole, and the lowest of those became CHCHCHCHCO* + H*, so this minimum may be a high and short-lived one, whose energy is no guide to how strongly the face binds it.", "rev-vdW-DF2": 4.41, "r²SCAN+rVV10": 4.81, "optB88-vdW": 4.51, "RPBE": 6.79}, {"member": "Mo(110)", "rev-vdW-DF2": 2.87, "r²SCAN+rVV10": 3.3, "optB88-vdW": 2.96, "RPBE": 5.2}, {"member": "Ni(111)", "rev-vdW-DF2": 4.95, "r²SCAN+rVV10": 5.34, "optB88-vdW": 5.0, "RPBE": 7.4}, {"member": "Rh(111)", "rev-vdW-DF2": 4.41, "r²SCAN+rVV10": 4.75, "optB88-vdW": 4.46, "RPBE": 6.81}, {"member": "Ru(0001)", "rev-vdW-DF2": 3.88, "r²SCAN+rVV10": 4.26, "optB88-vdW": 4.01, "RPBE": 6.27}], "agreement": {"margin": 0.05, "all methods but RPBE": {"on_each_member's_sign": {"agree": 7, "disagree": 0}, "on_each_pair's_order": {"agree": 19, "disagree": 1, "too_close_to_tell": 1}}, "all methods": {"on_each_member's_sign": {"agree": 7, "disagree": 0}, "on_each_pair's_order": {"agree": 19, "disagree": 1, "too_close_to_tell": 1}}, "r²SCAN+rVV10 against rev-vdW-DF2": {"on_each_member's_sign": {"agree": 7, "disagree": 0}, "on_each_pair's_order": {"agree": 19, "disagree": 1, "too_close_to_tell": 1}, "mean_difference": 0.397, "mean_absolute_difference_as_percent_of_the_mean_size": 8.7, "mean_absolute_difference_in_changes_between_members_as_percent_of_their_mean_size": 8.8}, "optB88-vdW against rev-vdW-DF2": {"on_each_member's_sign": {"agree": 7, "disagree": 0}, "on_each_pair's_order": {"agree": 19, "disagree": 0, "too_close_to_tell": 2}, "mean_difference": 0.0714, "mean_absolute_difference_as_percent_of_the_mean_size": 1.9, "mean_absolute_difference_in_changes_between_members_as_percent_of_their_mean_size": 5.8}, "RPBE against rev-vdW-DF2": {"on_each_member's_sign": {"agree": 7, "disagree": 0}, "on_each_pair's_order": {"agree": 19, "disagree": 0, "too_close_to_tell": 2}, "mean_difference": 2.37, "mean_absolute_difference_as_percent_of_the_mean_size": 51.8, "mean_absolute_difference_in_changes_between_members_as_percent_of_their_mean_size": 11.6}}}]}